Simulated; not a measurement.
{"formula": "YGaI", "space_group": "P-3m1", "property": "Seebeck coefficient against doping and temperature", "of": {"carriers": "holes"}, "method": {"name": "Boltzmann equation at a constant relaxation time, on HSE06's bands with spin–orbit coupling, as our own script fitted them to its levels and r²SCAN's", "program": "The DFT code and BoltzTraP2 26.3.1", "known_error": "In our tests on five undoped semimetals at 300 K, it had the wrong sign in two, and missed the measured coefficients by 8 to 79 μV/K, while it gave another, Fe₂VAl, a false gap of about 1 eV. In later tests with the DFT code on ScAs and WSi₂, whose bands overlap by over 1 eV, it had the right signs, and missed their small coefficients by up to 7 μV/K. Our only test on a doped crystal whose bands overlap by over 0.1 eV in r²SCAN was Cu₃SbSe₄, which is really a semiconductor, and there it missed measured coefficients by up to 370 μV/K. Our checks add no k-points between the lines that a note describes, so a value can occasionally be off by several times what they show, above all where many bands cross near an edge, as in a supercell."}, "notes": ["Each mass is that of one parabolic band with as many holes and the same conductivity or Seebeck coefficient. Those are of the holes alone, and count the undoped crystal's own among them.", "The values without an axis are for grains of all orientations side by side.", "While one sign of carrier conducts, the coefficient depends on how the relaxation time changes with energy, and not on its length. The second set of values has scattering in proportion to the density of states, which in doped crystals missed measurements by more, nearly always falling short, and sometimes had the wrong sign. Among undoped semimetals it had the measured sign in CoSi, NbP, NbAs, TaAs and ScAs, but on r²SCAN's bands not in Fe₂VAl.", "Doping only moves the Fermi level in the static crystal's bands, which is crude at 10²¹ per cm³. Phonon drag and polarons are left out, and whether the crystal can be so doped or so heated isn't calculated."], "caution": "Some of these results are doubtful; see the notes after them.", "values": {"net_doping_per_cm3": [1e+18, 1e+19, 1e+20, 1e+21], "seebeck_coefficient_microvolt_per_K": {"300 K": [-62, -62, -58, 20], "600 K": [-78, -78, -72, 31], "900 K": [-86, -85, -80, 23]}, "seebeck_coefficient_with_scattering_by_density_of_states_microvolt_per_K": {"300 K": [-41, -40, -23, 12], "600 K": [-64, -63, -55, 12], "900 K": [-80, -79, -74, 0]}, "seebeck_coefficient_by_axis_microvolt_per_K": {"a": {"300 K": [-79, -79, -79, 33], "600 K": [-96, -95, -91, 46], "900 K": [-99, -98, -93, 33]}, "c": {"300 K": [43, 42, 37, -78], "600 K": [55, 54, 44, -80], "900 K": [51, 50, 39, -69]}}, "conductivity_over_relaxation_time_1e18_per_ohm_m_s": {"300 K": [21, 20, 17, 19], "600 K": [24, 24, 21, 20], "900 K": [28, 28, 26, 22]}, "conductivity_over_relaxation_time_by_axis_1e18_per_ohm_m_s": {"a": {"300 K": [27, 26, 21, 25], "600 K": [32, 31, 28, 26], "900 K": [39, 39, 36, 29]}, "c": {"300 K": [8.5, 8.6, 9.4, 6.6], "600 K": [8.2, 8.3, 8.9, 7.0], "900 K": [7.4, 7.5, 7.8, 6.7]}}, "undoped_seebeck_coefficient_microvolt_per_K": {"300 K": -62, "600 K": -78, "900 K": -86}, "undoped_seebeck_coefficient_with_scattering_by_density_of_states_microvolt_per_K": {"300 K": -41, "600 K": -64, "900 K": -80}, "undoped_seebeck_coefficient_by_axis_microvolt_per_K": {"a": {"300 K": -78, "600 K": -96, "900 K": -99}, "c": {"300 K": 43, "600 K": 55, "900 K": 51}}, "undoped_conductivity_over_relaxation_time_1e18_per_ohm_m_s": {"300 K": 21, "600 K": 24, "900 K": 28}, "undoped_conductivity_over_relaxation_time_by_axis_1e18_per_ohm_m_s": {"a": {"300 K": 27, "600 K": 32, "900 K": 39}, "c": {"300 K": 8.5, "600 K": 8.2, "900 K": 7.4}}, "undoped_carriers_of_each_sign_per_cm3": {"300 K": 1.9e+20, "600 K": 2.4e+20, "900 K": 3.1e+20}, "fermi_level_below_the_valence_band_top_eV": {"300 K": [0.22, 0.22, 0.23, 0.43], "600 K": [0.22, 0.22, 0.24, 0.43], "900 K": [0.22, 0.22, 0.24, 0.42]}, "conductivity_mass_in_electron_masses": {"300 K": [0.73, 0.73, 0.76, 1.5], "600 K": [0.85, 0.86, 0.89, 1.5], "900 K": [1.0, 1.0, 1.1, 1.5]}, "seebeck_mass_in_electron_masses": {"300 K": [0.58, 0.58, 0.59, 0.67], "600 K": [0.6, 0.6, 0.61, 0.74], "900 K": [0.65, 0.65, 0.66, 0.81]}, "highest_power_factor_over_relaxation_time_1e10_W_per_m_K2_s": {"300 K": 0.76, "600 K": 1.9, "900 K": 1.1}, "doping_at_that_power_factor_per_cm3": {"300 K": 1e+21, "600 K": 1e+21, "900 K": 1e+21}, "seebeck_coefficient_at_that_power_factor_microvolt_per_K": {"300 K": 20, "600 K": 31, "900 K": 23}, "overlap_of_these_bands_eV": 0.26}, "structure": {"cell": {"a": 4.158, "c": 11.46}, "sites": [["Y", "2c", 0, 0, 0.1756], ["Ga", "2d", "1/3", "2/3", 0.0286], ["I", "2d", "1/3", "2/3", 0.6499]], "relaxed_in": "r²SCAN+rVV10", "starting_structure": "a calculated one from the Materials Project"}, "ground_state": {"method": "r²SCAN+rVV10", "program": "dft", "energy_above_hull_meV_per_atom": 0, "magnetic_order": "none"}, "notes_on_the_results": {"notes": ["The bands are r²SCAN's, corrected by a fit to HSE06's own levels at 39 k-points. Near the edges the fit misses a point that is left out of it by about 7 meV, on average.", "The bands have an overlap of 0.26 eV, against an overlap of 0.34 eV in r²SCAN with spin–orbit coupling. A narrow gap or an overlap can change much with the method, and these results with it.", "Within 0.3 eV of their top, the valence bands have maxima at A (one valley). Valleys with a barrier of under 15 meV between them count as one. Where two bands cross, the interpolation can make the crossing look like a valley.", "The sums count the calculated bands' states within 1.2 eV of the band edges, with BoltzTraP2's limit on the Fermi function's argument (fd._FD_XMAX) set to 60. For the second set, our script finds the mean squared velocity at each energy in bins of 0.005 meV, on up to eight randomly shifted k-meshes.", "BoltzTraP2 interpolated the bands from 596 k-points that symmetry leaves distinct, and misses further points near the edges by about 1 meV. The crystal's lattice planes lie up to 11.5 Å apart, so each k-point near a band edge was put on a line of 12 across the zone, at right angles to those planes. As a check, the sums were repeated with lines of half as many, and with a Fourier series that is smoother from one line to the next, and on a coarser mesh of the interpolated bands, each time with other random shifts. That changes the given tables of Seebeck coefficients and conductivities by 1% or less, with a coefficient's size taken as at least 86 μV/K and at most 500.", "If the real crystal has a gap, even HSE06 may leave it too narrow or closed, since the structure was relaxed without one, which can move the bonds that set it.", "The undoped crystal's own electrons and holes change the coefficient by 10 μV/K or more up to 10²⁰ per cm³ at 300 K, up to 10²¹ at 600 K and up to 10²¹ at 900 K, and the second set's often at heavier doping and lower temperature too. Those values, of which some even have their sign reversed, hang on the overlap, and on giving electrons and holes the same relaxation time.", "The undoped values hang on the overlap, and the coefficient above all on the assumption that electrons and holes have the same relaxation time.", "The highest power factor is sought among the dopings of 10¹⁷ to 10²¹ per cm³ that give the coefficient the carriers' own sign, and leave the Fermi level within 0.5 eV of the overlap. At 300, 600 and 900 K it is still rising at one of those limits. At 300, 600 and 900 K its coefficient is under 100 μV/K in size, so the carriers' own conduction of heat would leave a poor thermoelectric."]}, "run_times": {"this_property": ["r²SCAN single point, 2 runs (6 atoms): 6 s (72 k-points) and 14 s (576 k-points) on 4 vCPUs (AMD EPYC).", "r²SCAN single point with band energies, 2 runs (6 atoms, 400 k-points): 11 s (bands at 27 k-points) and 18 s (bands at 166 k-points) on 4 vCPUs (AMD EPYC).", "r²SCAN single point with band energies (6 atoms, 400 k-points, bands at 505 k-points): 10 s on 16 vCPUs (AMD EPYC).", "r²SCAN+SOC single point with band energies, 6 runs (6 atoms, 400 k-points): from 9 s (bands at 7 k-points) to 30 s (bands at 128 k-points) on 16 vCPUs (AMD EPYC), summing to 1.8 min.", "Gaussian-process model of a hybrid's correction to the bands, 3 runs: 1 s each on 4 vCPUs (AMD EPYC), summing to 3 s.", "HSE06+SOC single point with band energies, 2 runs (6 atoms, 36 k-points, light settings): 79 s (bands at 14 k-points) and 99 s (bands at 18 k-points) on 16 vCPUs (AMD EPYC).", "r²SCAN+SOC single point with band energies, 2 runs (6 atoms, 400 k-points, bands at 111 k-points): 92 to 97 s each on 16 vCPUs (Intel Xeon).", "BoltzTraP2, band interpolation and Boltzmann transport, 4 runs (6 atoms, 5 bands): from 7 s (530 irreducible k-points) to 15 s (596 irreducible k-points) on 4 vCPUs (AMD EPYC), summing to 36 s.", "BoltzTraP2, band interpolation and search for valleys (6 atoms, 5 bands, 380 irreducible k-points): 3 s on 4 vCPUs (AMD EPYC).", "Together these used 2.3 vCPU-hours."]}}